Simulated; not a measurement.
{"material": "amorphous As₃₉Te₆₁", "family": "selector and phase-change alloys", "design": {"base": "Te", "second": "As", "second_percent": 39, "third": null, "third_percent": 0, "fourth": null, "fourth_percent": 0}, "nominal_atomic_percent": {"As": 39.0, "Te": 61.0}, "method": "One cell of this glass. A learned potential (a NEP) made a melt of about 100 atoms at 1400 K. The DFT code then cooled it on r²SCAN+rVV10's own forces, from 1200 to 300 K at 14 K/ps under 0.3 GPa, at Γ, with large-core PAW datasets, a cutoff of 300 eV, a smearing of 0.15 eV, steps of 12 fs and a loose convergence of the electrons. It then relaxed the atoms and the volume at 0 K, with its usual datasets. One cell's values scatter about the glass's. The load was chosen to bring six trial glasses near their measured densities when a learned potential cooled them. So fast a quench leaves more disorder than a real glass has, and the composition may really crystallise or unmix. The DFT code calculated the cells in r²SCAN+rVV10 at Γ, without spin. A cell counts as relaxed if no force is over 0.15 eV/Å. A learned potential proposes how the ions follow a strain or a field, and directions in which it slides are pinned. That can leave one cell's modulus a fifth too high. The moduli are Voigt's averages, an upper bound. Neighbours are counted within 0.4 Å of the sum of their covalent radii but not across four-membered rings, and their means are over the atoms. The mean bond length averages each kind of bond's median. The formation energy is from the elements' crystals, in the same build and at the same cutoff but on their own k-meshes, with no correction. The electrons' responses are plain r²SCAN's. ε∞ and the Born charges are by perturbation theory, on a shifted 2×2×2 mesh. The spectrum is the DFT code's, of independent electrons on a 2×2×2 mesh, with the empty bands raised by HSE06's shift. Tauc's line is fitted where α is 100,000 to 400,000 per cm. The index is at 1550 nm, from that spectrum alone. The index leaves out the defects' absorption, below the Tauc gap or under 0.25 eV in r²SCAN. From that cut up to the foot of the range of Tauc's fit, or to 0.2 eV above the cut if that is higher, ε₂ is capped by a curve of Tauc's form, (1 − cut/E)², which is scaled to meet the spectrum there, so that ε₂ falls to zero with no step. That shape is a choice. The cut, and the share of ε₂ that the cap keeps, are the whole glass's. A nearly gapless cell's index can be a fifth from the others'. In plain r²SCAN this cell's gap is 0.84 eV at Γ, but 0.47 eV on the spectrum's mesh, so a gap at Γ overstates its band gap.", "check_against_measurements": "None of these values has been checked against measurements.", "atoms_in_the_cell": {"As": 38, "Te": 60}, "density_g_per_cm3": 5.354, "youngs_modulus_gpa": null, "mean_coordination": 2.449, "mean_bond_length_angstrom": 2.659, "formation_energy_ev_per_atom": 0.103, "static_dielectric_constant": 23.718, "refractive_index": 4.162, "tauc_gap_ev": 0.816, "bulk_modulus_gpa": null, "shear_modulus_gpa": null, "electronic_dielectric_constant": 15.752, "hse06_gap_between_levels_at_gamma_ev": 1.156, "failures": [], "structure_relaxed_by_dft": {"cubic_cell_side_angstrom": 14.824, "positions_angstrom": {"As": [[6.701, 0.98, 13.532], [5.885, 13.288, 8.712], [5.18, 10.306, 11.235], [4.705, 4.822, 1.283], [2.579, 4.303, 0.126], [12.373, 10.458, 14.638], [11.163, 12.219, 13.363], [0.316, 14.308, 2.801], [13.663, 5.485, 4.902], [9.587, 7.804, 14.134], [12.617, 7.605, 7.437], [4.232, 3.204, 6.459], [6.551, 14.599, 0.915], [0.091, 0.25, 6.358], [0.504, 10.385, 7.771], [2.673, 13.706, 2.394], [0.066, 12.57, 8.939], [0.679, 1.929, 2.84], [14.583, 7.568, 5.926], [10.661, 1.114, 13.454], [2.433, 1.92, 11.58], [13.939, 11.492, 10.996], [13.464, 9.218, 9.078], [6.512, 12.396, 10.945], [2.278, 13.44, 9.608], [6.047, 10.974, 5.641], [3.756, 12.271, 7.935], [6.907, 8.544, 10.893], [7.36, 3.019, 7.867], [0.924, 2.324, 5.273], [13.672, 7.549, 1.586], [6.337, 5.169, 14.281], [3.128, 1.243, 5.475], [3.051, 4.15, 10.811], [2.53, 5.558, 12.777], [5.398, 8.696, 0.257], [2.82, 12.736, 4.68], [13.019, 13.454, 12.186]], "Te": [[7.79, 6.678, 1.074], [10.989, 9.365, 6.324], [13.11, 5.963, 13.005], [11.405, 6.483, 3.834], [9.376, 1.382, 7.8], [13.854, 3.278, 13.764], [10.901, 4.858, 8.656], [5.644, 3.903, 11.012], [4.805, 6.83, 12.776], [10.708, 14.039, 0.484], [0.267, 7.387, 10.056], [1.214, 6.156, 7.694], [9.951, 12.135, 3.971], [11.679, 11.682, 7.724], [11.462, 14.138, 10.206], [4.177, 7.115, 6.437], [6.545, 2.563, 5.392], [6.458, 7.182, 4.732], [8.479, 14.295, 4.793], [1.601, 0.895, 8.438], [10.216, 9.634, 1.192], [2.792, 10.174, 4.041], [1.614, 13.667, 13.543], [3.181, 5.046, 4.916], [5.716, 10.93, 1.818], [11.782, 0.725, 4.404], [3.775, 9.936, 9.045], [3.109, 1.886, 14.096], [5.434, 13.306, 4.599], [12.95, 2.598, 2.782], [1.06, 11.085, 12.68], [14.626, 2.268, 11.343], [11.854, 5.834, 0.802], [9.405, 3.016, 14.764], [11.972, 8.981, 12.509], [5.75, 1.628, 9.458], [7.871, 12.376, 0.584], [9.994, 11.711, 10.023], [9.695, 2.895, 10.29], [8.464, 6.217, 6.466], [14.258, 14.226, 0.315], [0.923, 10.387, 2.041], [8.534, 9.022, 8.85], [14.235, 11.763, 5.73], [8.029, 9.683, 12.969], [8.669, 0.071, 12.063], [3.938, 1.161, 2.938], [9.488, 4.548, 4.554], [0.354, 7.447, 14.274], [7.737, 11.909, 7.428], [13.449, 10.024, 3.736], [8.321, 1.125, 2.359], [7.973, 10.03, 4.077], [5.022, 14.036, 12.407], [3.847, 7.247, 1.895], [12.59, 1.355, 6.952], [3.734, 10.709, 14.631], [0.397, 5.81, 2.823], [9.648, 5.025, 12.577], [10.305, 7.039, 10.249]]}}, "notes_on_the_results": {"why_null": "Values of youngs_modulus_gpa, bulk_modulus_gpa and shear_modulus_gpa that aren't known to be sound are left out."}, "run_times": ["melt and quench on a learned NEP in LAMMPS, and an anneal on PET-MAD-S 1.6, of which only 4 hot melts are used here, 6 runs (98 to 102 atoms): 620 to 680 s each on 4 vCPUs (Intel Xeon).", "r²SCAN+rVV10 dynamics in the DFT code, for one of a quench's four stages, 16 runs (98 to 102 atoms): 126 to 223 s each on one H200.", "r²SCAN+rVV10 relaxation, 4 runs (98 to 102 atoms): 140 to 199 s each on 8 vCPUs (AMD EPYC).", "r²SCAN optical spectrum and HSE06 levels in the DFT code, 4 runs (98 to 102 atoms): 154 to 255 s each on 16 vCPUs (AMD EPYC).", "r²SCAN+rVV10 elastic constants in the DFT code, with the ions' moves proposed by the learned potential PET-MAD-S 1.6, 3 runs (98 to 102 atoms): 191 to 359 s each on 16 vCPUs (AMD EPYC, Intel Xeon).", "r²SCAN response to a field in the DFT code, 3 runs (98 to 102 atoms): 26 to 38 s each on one H100.", "r²SCAN+rVV10 force constants in the DFT code, along moves proposed by the learned potential PET-MAD-S 1.6, 3 runs (98 to 102 atoms): 180 to 412 s each on 16 vCPUs (AMD EPYC, Intel Xeon).", "elastic constants in the DFT code, with no result: 628 s on 16 vCPUs (Intel Xeon)."]}